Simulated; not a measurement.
{"formula": "AgHg(SO4)2", "space_group": "C2/m", "property": "magnetic ground state among collinear orders", "method": {"name": "r²SCAN", "program": "dft", "known_error": "On insulators without a U in our tests, it told rightly whether a magnet has a net moment or is an antiferromagnet in 124 of 135, missed measured ordered moments by 0.4 μB on average, and gave an order to 9 of 22 that really have none. Its competing phases and elements may have used any of our builds. Put on one zero, their energies agreed within 0.13 meV per atom in nine of ten, but about one magnetic run in fifty ended in another state."}, "notes": ["The moments are spins alone, and a site's is that within a sphere whose radius is about 0.4 of its atom's shortest bond.", "A label such as O3 counts that element's sites, in the structure's order.", "The values with spin–orbit coupling rest on a further run, with no atom moved and the spins started along c. All the others leave it out."], "caution": "Some of these results are doubtful; see the notes after them.", "values": {"magnetic_order": "antiferromagnetic", "kind_of_order_is_decided_in_this_method": true, "net_moment_μB_per_formula_unit": 0.0, "site_moments_μB": {"Ag": [0.44, -0.44], "O3": [0.07, -0.07]}, "with_spin_orbit": {"sizes_of_spin_moments_μB": {"Ag": 0.44}}, "without_it_on_the_same_k_points": {"sizes_of_spin_moments_μB": {"Ag": 0.44}}, "list_of_orders": [{"order": "the ground state's order (spins opposed in half of the Ag–Ag pairs at 4.96 Å and all at 7.26 Å)", "energy_meV_per_magnetic_atom": -22}, {"order": "spins opposed in half of the Ag–Ag pairs at 4.96 Å and none at 7.26 Å", "energy_meV_per_magnetic_atom": -19.7}, {"order": "spins opposed in none of the Ag–Ag pairs at 4.96 Å and all at 7.26 Å", "energy_meV_per_magnetic_atom": -1.8}, {"order": "parallel spins", "energy_meV_per_magnetic_atom": 0}, {"order": "spins opposed in all of the Ag–Ag pairs at 4.96 Å and all at 7.26 Å", "energy_meV_per_magnetic_atom": 3.0}]}, "structure": {"cell": {"a": 8.442, "b": 5.263, "c": 7.259, "beta": 95.98}, "sites": [["Ag", "2a", 0, 0, 0], ["Hg", "2c", 0, 0, 0.5], ["S", "4i", 0.3695, 0, 0.7572], ["O", "4i", 0.275, 0, 0.5752], ["O", "4i", 0.2815, 0, 0.9166], ["O", "8j", 0.0228, 0.2683, 0.237]], "relaxed_in": "r²SCAN", "starting_structure": "a calculated one, made by putting other elements into a structure from the Materials Project or the Crystallography Open Database and relaxing it with the learned potential PET-OMat"}, "ground_state": {"method": "r²SCAN", "program": "dft", "energy_above_hull_meV_per_atom": 21}, "notes_on_the_results": {"notes": ["By their coarse meshes of k-points, the list's energies can be several meV off.", "Spins are opposed in half of the Ag–Ag pairs at 4.97 Å and in all at 5.26 Å. The spins form alternating (1 1 −1) layers, 3.9 Å apart.", "This is the lowest state found from seven collinear starts. The list's distances and energies, per Ag, are from rougher runs with fewer k-points, on the structure relaxed from parallel spins. With the two compared states relaxed and with the full k-points, this state lies 23 meV per Ag below parallel spins. The list leaves out further states, from +7.0 up.", "Without a U, the gap in r²SCAN of a compound with moments on an open d shell can be several times too narrow."]}}